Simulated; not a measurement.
{"formula": "Mn2Fe2IrPtAl2", "space_group": "P-4m2", "property": "magnetic ground state among collinear orders", "method": {"name": "r²SCAN", "program": "dft", "known_error": "On metals of V to Ni other than oxides and halides in our tests, it told rightly whether a magnet has a net moment or is an antiferromagnet in 82 of 96, made strong magnets' net moments 14% too large on average, and gave moments to 13 of 22 that have no magnetic order. Its competing phases and elements may have used any of our builds. Put on one zero, their energies agreed within 0.13 meV per atom in nine of ten, but about one magnetic run in fifty ended in another state."}, "notes": ["The moments are spins alone, and a site's is that within a sphere whose radius is about 0.4 of its atom's shortest bond.", "A label such as Fe1 counts that element's sites, in the structure's order.", "The values with spin–orbit coupling rest on a further run, with no atom moved and the spins started along c. All the others leave it out.", "Moments that are too large can reverse the polarisation's sign, as they do in iron.", "r²SCAN puts the magnetic metals Cr, Fe and Co too low in energy beside many of their compounds, so one that has been made can seem unstable, most of all where that element is among its competing phases.", "In our tests r²SCAN made most magnetic metals' net moments too large, a few by over half. A weak moment can be several times too large, and even a large one may not be real."], "caution": "Some of these results are doubtful; see the notes after them.", "values": {"magnetic_order": "ferrimagnetic", "kind_of_order_is_decided_in_this_method": true, "net_moment_μB_per_formula_unit": 0.08, "magnetisation_T": 0.009, "site_moments_μB": {"Mn": [3.64, -3.64], "Fe1": -2.51, "Fe2": 2.62, "Ir": -0.03, "Pt": 0.05}, "spin_polarisation_at_fermi_level_percent": -12, "with_spin_orbit": {"sizes_of_spin_moments_μB": {"Mn": 3.64, "Fe": {"from": 2.51, "to": 2.63}}, "net_spin_moment_μB_per_formula_unit": 0.12}, "without_it_on_the_same_k_points": {"sizes_of_spin_moments_μB": {"Mn": 3.65, "Fe": {"from": 2.5, "to": 2.62}}, "net_spin_moment_μB_per_formula_unit": 0.11}, "list_of_orders": [{"order": "the ground state's order (spins opposed in half of the Fe1–Mn pairs at 2.60 Å, half of the Fe2–Mn pairs at 2.63 Å, none of the Mn–Mn pairs at 4.06 Å and all of the Fe1–Fe2 pairs at 4.36 Å)", "energy_meV_per_magnetic_atom": -17.5}, {"order": "spins opposed in half of the Fe1–Mn pairs at 2.60 Å, none of the Fe2–Mn pairs at 2.63 Å, none of the Mn–Mn pairs at 4.06 Å and half of the Fe1–Fe2 pairs at 4.36 Å", "energy_meV_per_magnetic_atom": -8.4}, {"order": "parallel spins", "energy_meV_per_magnetic_atom": 0}, {"order": "spins opposed in all of the Fe1–Mn pairs at 2.60 Å, none of the Fe2–Mn pairs at 2.63 Å, none of the Mn–Mn pairs at 4.06 Å and all of the Fe1–Fe2 pairs at 4.36 Å", "energy_meV_per_magnetic_atom": 4.7}, {"order": "Fe opposed to Mn (spins opposed in all of the Fe1–Mn pairs at 2.60 Å, all of the Fe2–Mn pairs at 2.63 Å, none of the Mn–Mn pairs at 4.06 Å and none of the Fe1–Fe2 pairs at 4.36 Å)", "energy_meV_per_magnetic_atom": 98}]}, "structure": {"cell": {"a": 4.062, "c": 6.568}, "sites": [["Mn", "2g", 0, 0.5, 0.2461], ["Fe", "1a", 0, 0, 0], ["Fe", "1c", 0.5, 0.5, 0.5], ["Ir", "1b", 0.5, 0.5, 0], ["Pt", "1d", 0, 0, 0.5], ["Al", "2g", 0, 0.5, 0.7533]], "relaxed_in": "r²SCAN", "starting_structure": "a calculated one from the Open Quantum Materials Database"}, "ground_state": {"method": "r²SCAN", "program": "dft", "energy_above_hull_meV_per_atom": 108}, "notes_on_the_results": {"notes": ["By their coarse meshes of k-points, the list's energies can be several meV off.", "The polarisation is averaged over about 0.1 eV, and is negative since it favours the minority spin.", "Spins are opposed in half of the Fe1–Mn pairs at 2.60 Å and in half of the Fe2–Mn pairs at 2.63 Å.", "This is the lowest state found from 25 collinear starts. The list's distances and energies, per Mn or Fe atom, are from rougher runs with fewer k-points, on one structure close to the final one. With the two compared states relaxed and with the full k-points, this state lies 18.6 meV per Mn or Fe atom below parallel spins. The list leaves out further states, from +12.1 up.", "By our own fit to the orders' energies, the couplings compete. So a non-collinear order, which this search leaves out, is likely to be lower.", "In its magnetic order, a distortion shifts atoms by up to 0.02 Å, which is averaged out in the structure that is given."]}}